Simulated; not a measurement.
{"formula": "Tl2AgMnBr6", "space_group": "R-3", "property": "magnetic ground state among collinear orders", "method": {"name": "r²SCAN+U+rVV10 (U = 1.7 eV on Mn)", "program": "dft", "known_error": "On oxides and halides with a U in our tests, it told rightly whether a magnet has a net moment or is an antiferromagnet in 158 of 184, missed measured ordered moments by 0.3 μB on average, and gave an order to 10 of 11 that really have none. Its competing phases and elements may have used any of our builds. Put on one zero, their energies agreed within 0.13 meV per atom in nine of ten, but about one magnetic run in fifty ended in another state."}, "notes": ["The moments are spins alone, and a site's is that within a sphere whose radius is about 0.4 of its atom's shortest bond.", "The values with spin–orbit coupling rest on a further run, with no atom moved and the spins started along c. All the others leave it out.", "The polarisation is averaged over about 0.1 eV."], "caution": "Some of these results are doubtful; see the notes after them.", "structure": {"cell": {"a": 7.514, "c": 17.743}, "sites": [["Tl", "6c", 0, 0, 0.2501], ["Ag", "3a", 0, 0, 0], ["Mn", "3b", 0, 0, 0.5], ["Br", "18f", 0.0111, 0.4486, 0.2494]], "relaxed_in": "r²SCAN+U+rVV10 (U = 1.7 eV on Mn)", "starting_structure": "a calculated one from the Open Quantum Materials Database"}, "values": {"magnetic_order": "ferromagnetic", "kind_of_order_is_decided_in_this_method": true, "net_moment_μB_per_formula_unit": 4.0, "magnetisation_T": 0.16, "site_moments_μB": {"Ag": -0.18, "Mn": 4.27, "Br": -0.05}, "spin_polarisation_at_fermi_level_percent": 100, "whole_band_gap_of_the_insulating_spin_eV": 3.42, "with_spin_orbit": {"sizes_of_spin_moments_μB": {"Ag": 0.18, "Mn": 4.27}, "net_spin_moment_μB_per_formula_unit": 4.01}, "without_it_on_the_same_k_points": {"sizes_of_spin_moments_μB": {"Ag": 0.18, "Mn": 4.27}, "net_spin_moment_μB_per_formula_unit": 4.0}, "list_of_orders": [{"order": "parallel spins", "energy_meV_per_magnetic_atom": 0}, {"order": "spins opposed in 1/3 of the Mn–Mn pairs at 7.33 Å", "energy_meV_per_magnetic_atom": 86}, {"order": "spins opposed in 2/3 of the Mn–Mn pairs at 7.33 Å", "energy_meV_per_magnetic_atom": 88}, {"order": "spins opposed in all of the Mn–Mn pairs at 7.33 Å", "energy_meV_per_magnetic_atom": 97}]}, "ground_state": {"method": "r²SCAN+U+rVV10", "program": "dft", "energy_above_hull_meV_per_atom": 34}, "notes_on_the_results": {"notes": ["By their coarse meshes of k-points, the list's energies can be several meV off.", "The pairs that Br bridges at over 140° are Ag–Br–Mn at 5.25 Å (161°), all opposed.", "This is the lowest state found from nine collinear starts. The list's distances and energies, per Mn, are from rougher runs with fewer k-points, on the structure relaxed from parallel spins. With the two compared states relaxed and with the full k-points, the best other state (spins opposed in 2/3 of the pairs at 7.33 Å) lies 34 meV per Mn higher. The list leaves out further states, from +104 up.", "The best other state has relaxed into a structure that differs from the ground state's by a strain of up to 5.8% and shifts of up to 0.45 Å. A start with parallel spins that is relaxed from there reaches no clearly lower form.", "The Mn ions lie on a symmetry axis and, by a rough count from the net moment, may have their d level partly filled. Uniform strains that split it led to no clearly lower state, but no run started from a Jahn–Teller distortion that alternates from ion to ion. So r²SCAN+U+rVV10 could have missed a gap that needs such a distortion, or an order of the orbitals or charges.", "The electrons with a U may settle in several states, and this is the lowest that a search found in this cell.", "It is a half-metal, with its gap in the minority spin.", "The crystal comes out as a metal with its U, which suits insulators: a U favours moments, and an order of charges or orbitals that would open a gap can be missed."]}}